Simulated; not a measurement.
{"material": "AlN with In on 33.3% of the cation sites, as a (0001) film at -2% biaxial strain", "series": ["AlN with 16 X on cation sites, in a cell of 48 formula units, as a film at -2% strain: the element X changes", "AlN with n In on cation sites, in a cell of 48 formula units, as a film at -2% strain: the number n changes", "AlN with 16 In on cation sites, in a cell of 48 formula units, as a film: the strain changes"], "method": "Plane-wave PAW DFT in our DFT code, with static nuclei, in a neutral periodic cell of 48 formula units, Al32In16N48. Structures were searched with the learned potential PET-MAD, which also proposed the steps, and relaxed on r²SCAN+rVV10's forces at the k-point (¼, ¼, ¼). Values in r²SCAN, PBEsol and LDA are each relaxed again in that functional, on its own lattice, and HSE06's are single points on the r²SCAN+rVV10 structures. Energies, gaps and charges are taken on four k-points that include Γ, after a search for lower electronic states, which also tries spin in the main method, and in the others if the gap is narrow. A gap is between the last filled and the first empty level there, a defect's included. The smooth cutoff is centred at 570 eV, or 510 eV in HSE06. The film is a bulk cell with no surfaces, whose plane is held at this strain from the same composition's stress-free wurtzite phase (positive is tensile). Its height is free. The cations are in one fixed quasi-random arrangement. Coordinations are Hoppe's effective ones, with their weighted bond lengths. The dopants' and vacancies' sites aren't searched again in the reversed state, so it can differ in energy. Uniform reversal is a climbing elastic band on which the columns of atoms along c are held in step. The atoms are otherwise free. A barrier is its top over the starting state. That top wasn't tested for a second unstable direction, so a lower way may lie beside it. The polarisation is half the charge that a reversal moves along c, by Berry phases. Those phases, and the images' and the reversed state's energies, are at (¼, ¼, ¼). The steepest slope is the field along c at which the band's own path would run downhill throughout. Nothing is relaxed in a field, so it only estimates the intrinsic coercive field. Real films switch by nuclei and moving walls, at lower fields. The free path holds no atoms, and its barrier depends on the cell's size. It was searched with PET-MAD, on which its way between the saddles rests. The other methods have only the saddle that is highest in the main one.", "known_errors": ["The checks against measurements give mean differences, for r²SCAN+rVV10 unless another method is named. Our marks were set beforehand. A value's is in brackets, and changes between compositions or stresses have to be within 50% of their size, with 80% going the right way.", "The polarisation, against the remanent one of AlScN, AlBN, AlYN, AlGdN, GaScN and ZnMgO films: 7% off on 15 values (mark 10%); the changes are 37% off; 6 of 6 go the right way. This met our marks.", "The steepest slope of a uniform reversal's energy against its polarisation, in stress-free cells, against alloy films' coercive fields: 4.0 times as large on 9 values (mark 50%). This missed our marks. In clamped AlScN it's 6 times. Films switch by nuclei and moving walls.", "That slope's relative changes, against those of coercive fields: the changes are 39% off; 12 of 14 go the right way. This met our marks.", "Barriers have no measured values. Other dopants weren't checked, nor the effects of vacancies.", "VASP's r²SCAN+rVV10 differs by 1% on 6 barriers (of 228 meV per formula unit on average).", "In undoped crystals, on 24 barriers (of 409 meV per formula unit on average), the differences from the RPA are 3% for r²SCAN+rVV10, 4% for r²SCAN, 8% for PBEsol, 4% for LDA and 2% for HSE06.", "The free path is searched twice, the second time harder, and the lower sound one is kept. ", "Our DFT code warns that the Berry phases' mesh is coarse, but 2×2×4 k-points changed 7 polarisations by 0.2% at most.", "Another quasi-random arrangement of the dopants changed 12 uniform barriers by 4% on average, and 19 meV per formula unit at most."], "starting_state": {"r²SCAN+rVV10": {"a_A": 3.177, "c_A": 5.29, "c_over_a": 1.665, "mean_u": 0.3736, "least_and_most_buckling_of_a_column_A": [0.5, 0.79], "volume_per_cation_site_A3": 23.12, "by_element": {"Al": {"coordination": 4.0, "bond_A": 1.89, "bader_charge_e": 2.5}, "In": {"coordination": 4.0, "bond_A": 2.11, "bader_charge_e": 1.55}, "N": {"coordination": 3.7, "bond_A": 1.932, "bader_charge_e": -2.18}}, "mean_stress_in_the_plane_GPa": -8.4}, "gap_eV": {"r²SCAN+rVV10": 2.46, "HSE06": 3.25}}, "uniform_reversal": {"by the layered hexagonal structure": {"motion": "Each buckled layer flattens, and buckles the other way.", "barrier_meV_per_formula_unit": {"r²SCAN+rVV10": 654.6, "r²SCAN": 640.7, "PBEsol": 624.1, "LDA": 651.1, "HSE06": 643.4}, "polarisation_uC_per_cm2": {"r²SCAN+rVV10": 135.1, "r²SCAN": 134.4, "PBEsol": 134.9, "LDA": 137.4}, "steepest_slope_as_a_field_there_and_back_MV_per_cm": {"r²SCAN+rVV10": [54.4, 55.4], "r²SCAN": [53.7, 54.9], "PBEsol": [51.3, 52.4], "LDA": [53.9, 55.0]}, "reversed_state's_energy_meV_per_formula_unit": {"r²SCAN+rVV10": -0.2, "r²SCAN": -0.2, "PBEsol": -0.2, "LDA": -0.2}, "r²SCAN+rVV10": {"anions'_mean_travel_against_the_cations_A": 1.337, "effective_charge_of_an_anion_over_that_travel_e": -2.92, "images": {"charge_switched_uC_per_cm2": [0.0, 1.8, 10.7, 30.2, 59.0, 96.0, 137.0, 176.2, 212.0, 239.5, 258.8, 268.0, 270.1], "energy_meV_per_formula_unit": [0.0, 11.6, 69.5, 215.8, 425.7, 598.8, 655.1, 600.2, 428.5, 223.7, 75.4, 13.5, -0.2], "largest_force_left_eV_per_A": 0.04}}, "top": {"r²SCAN+rVV10": {"a_A": 3.177, "c_A": 5.328, "c_over_a": 1.677, "mean_u": 0.5018, "least_and_most_buckling_of_a_column_A": [-0.02, 0.0], "volume_per_cation_site_A3": 23.29, "by_element": {"Al": {"coordination": 3.4, "bond_A": 1.805, "bader_charge_e": 2.5}, "In": {"coordination": 3.3, "bond_A": 2.032, "bader_charge_e": 1.59}, "N": {"coordination": 3.0, "bond_A": 1.846, "bader_charge_e": -2.19}}, "mean_stress_in_the_plane_GPa": -27.0}, "gap_eV": {"r²SCAN+rVV10": 2.1, "HSE06": 2.85}}}}, "lowest_free_path_found": {"search": "PET-MAD relaxed 10 paths, towards 1 reversed state. The one that was kept, by its r²SCAN+rVV10 top, began as the route by the layered hexagonal structure, taken by single columns. It has 21 high summits in PET-MAD, of which r²SCAN+rVV10 refined 1.", "barrier_meV_per_formula_unit": {"r²SCAN+rVV10": 99.9, "r²SCAN": 92.8, "PBEsol": 98.7, "LDA": 104.8, "HSE06": 91.9}, "r²SCAN+rVV10": {"barrier_eV_per_cell": 4.8, "barrier_over_the_lowest_uniform_one": 0.15, "columns_at_the_top": {"under a fifth of the way": 10, "on their way": 1, "over four fifths of the way": 13}}, "top": {"r²SCAN+rVV10": {"a_A": 3.177, "c_A": 5.434, "c_over_a": 1.711, "mean_u": 0.5135, "least_and_most_buckling_of_a_column_A": [-0.85, 0.83], "volume_per_cation_site_A3": 23.75, "by_element": {"Al": {"coordination": 3.9, "bond_A": 1.877, "bader_charge_e": 2.5}, "In": {"coordination": 3.9, "bond_A": 2.112, "bader_charge_e": 1.56}, "N": {"coordination": 3.6, "bond_A": 1.921, "bader_charge_e": -2.19}}, "mean_stress_in_the_plane_GPa": -8.8}, "gap_eV": {"r²SCAN+rVV10": 2.19, "HSE06": 2.97}}}, "changes": {"from": "AlN with In on 33.3% of the cation sites, as a (0001) film at 0% biaxial strain", "the barrier to uniform reversal by the layered hexagonal structure, in meV per formula unit": {"r²SCAN+rVV10": 131.7, "r²SCAN": 121.0, "PBEsol": 130.0, "LDA": 137.9, "HSE06": 125.9, "methods_agree_on_the_sign": "yes"}, "the barrier on the lowest free path found, in meV per formula unit": {"r²SCAN+rVV10": 4.1, "r²SCAN": 3.6, "PBEsol": 5.0, "LDA": 5.6, "HSE06": 4.2, "methods_agree_on_the_sign": "yes"}, "the polarisation that reverses by the layered hexagonal structure, in μC/cm²": {"r²SCAN+rVV10": 9.4, "r²SCAN": 9.1, "PBEsol": 9.4, "LDA": 9.6, "methods_agree_on_the_sign": "yes"}}, "r²SCAN+rVV10_structure_at_the_top_by_the_layered_hexagonal_structure": {"cell_A": [[9.531, 0.0, 0.0], [0.0, 11.005, 0.0], [0.0, 0.0, 10.657]], "fractional_positions": {"Al": "0.9970 0.0208 0.0438; 0.1631 0.2490 0.9680; 0.9973 0.1703 0.2747; 0.9962 0.9989 0.4273; 0.1647 0.2506 0.4680; 0.9926 0.1586 0.6710; 0.1493 0.4143 0.6933; 0.9949 0.6725 0.2131; 0.1671 0.9227 0.2305; 0.9884 0.4984 0.4690; 0.9872 0.6682 0.7010; 0.1546 0.9229 0.7214; 0.3368 0.1649 0.2261; 0.4985 0.4019 0.2131; 0.5066 0.2478 0.5010; 0.3378 0.5008 0.9589; 0.5055 0.7397 0.9103; 0.5009 0.9273 0.2293; 0.5097 0.7524 0.5097; 0.5141 0.9186 0.7129; 0.8419 0.2427 0.9574; 0.6605 0.1684 0.2755; 0.6736 0.9952 0.4626; 0.8298 0.2527 0.4779; 0.6803 0.1557 0.6913; 0.8407 0.4071 0.7141; 0.6713 0.5017 0.9055; 0.8301 0.9178 0.2462; 0.6783 0.4999 0.5050; 0.8353 0.7546 0.4741; 0.6816 0.6736 0.6912; 0.8427 0.9225 0.7316", "In": "0.1578 0.4114 0.2234; 0.0044 0.4940 0.9373; 0.1564 0.7602 0.9691; 0.1577 0.7462 0.4573; 0.3342 0.9910 0.9672; 0.5120 0.2535 0.9408; 0.3408 0.9994 0.4764; 0.3203 0.1638 0.7188; 0.4977 0.4199 0.7069; 0.3436 0.6732 0.1973; 0.3402 0.4953 0.4536; 0.3174 0.6712 0.7130; 0.6607 0.9999 0.0086; 0.8230 0.4020 0.1847; 0.8191 0.7537 0.9819; 0.6656 0.6601 0.2513", "N": "0.9944 0.0098 0.2385; 0.1689 0.2290 0.2526; 0.9981 0.1608 0.4672; 0.1441 0.4136 0.4454; 0.0003 0.0091 0.7345; 0.1401 0.2556 0.6859; 0.0030 0.1721 0.9804; 0.1876 0.4076 0.9740; 0.9886 0.5164 0.1887; 0.1528 0.7535 0.2237; 0.9818 0.6548 0.5085; 0.1596 0.9258 0.4190; 0.9968 0.4997 0.7202; 0.1401 0.7664 0.7038; 0.9877 0.6726 0.9086; 0.1518 0.9311 0.0350; 0.3395 0.0031 0.2272; 0.4987 0.2433 0.2323; 0.3352 0.1845 0.4917; 0.5252 0.4087 0.4928; 0.3299 0.9767 0.7178; 0.5202 0.2339 0.7100; 0.3231 0.1728 0.9547; 0.5015 0.4354 0.9274; 0.3478 0.4921 0.2298; 0.5144 0.7751 0.2026; 0.3548 0.6802 0.4636; 0.5244 0.9138 0.5211; 0.3072 0.4916 0.6846; 0.5152 0.7479 0.7192; 0.3395 0.6633 0.9480; 0.5106 0.9016 0.9231; 0.6623 0.0035 0.2533; 0.8306 0.2385 0.2658; 0.6643 0.1608 0.4656; 0.8328 0.4160 0.4814; 0.6814 0.9997 0.7196; 0.8329 0.2466 0.6712; 0.6860 0.1776 0.0027; 0.8189 0.3984 0.9191; 0.6456 0.4902 0.1993; 0.8479 0.7538 0.2652; 0.6700 0.6655 0.4918; 0.8365 0.9176 0.4428; 0.6898 0.5104 0.7130; 0.8327 0.7663 0.6929; 0.6536 0.6535 0.9521; 0.8484 0.9235 0.0372"}}, "run_times": ["one route's r²SCAN+rVV10 relaxations and elastic bands in our DFT code, with starts and steps from PET-MAD (96 atoms): 984 s on 8 vCPUs (AMD EPYC).", "a search for paths with PET-MAD, and its r²SCAN+rVV10 saddles in our DFT code, 2 runs (96 atoms): 3,188 to 5,718 s each on 16 vCPUs (Intel Xeon).", "r²SCAN+rVV10 single points in our DFT code, with a search for lower electronic states and Bader charges (96 atoms): 709 s on 8 vCPUs (Intel Xeon).", "the phases, bands and saddle relaxed again in r²SCAN, in our DFT code, with steps from PET-MAD (96 atoms): 918 s on 8 vCPUs (Intel Xeon).", "r²SCAN single points in our DFT code, with a search for lower electronic states (96 atoms): 140 s on 8 vCPUs (Intel Xeon).", "the phases, bands and saddle relaxed again in PBEsol, in our DFT code, with steps from PET-MAD (96 atoms): 415 s on 8 vCPUs (Intel Xeon).", "PBEsol single points in our DFT code, with a search for lower electronic states (96 atoms): 53 s on 8 vCPUs (AMD EPYC).", "the phases, bands and saddle relaxed again in LDA, in our DFT code, with steps from PET-MAD (96 atoms): 531 s on 8 vCPUs (Intel Xeon).", "LDA single points in our DFT code, with a search for lower electronic states (96 atoms): 94 s on 8 vCPUs (Intel Xeon).", "HSE06 single points in our DFT code, with a search for lower electronic states (96 atoms): 986 s on 16 vCPUs (Intel Xeon).", "r²SCAN+rVV10 single points in our DFT code, with a search for lower electronic states and Berry phases (96 atoms): 156 s on 8 vCPUs (AMD EPYC).", "r²SCAN single points in our DFT code, with a search for lower electronic states and Berry phases (96 atoms): 282 s on 8 vCPUs (Intel Xeon).", "PBEsol single points in our DFT code, with a search for lower electronic states and Berry phases (96 atoms): 150 s on 8 vCPUs (Intel Xeon).", "LDA single points in our DFT code, with a search for lower electronic states and Berry phases (96 atoms): 163 s on 8 vCPUs (Intel Xeon)."]}